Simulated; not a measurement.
{"formula": "AlV3O9", "space_group": "C2/c", "property": "point defect", "of": {"defect": "Mn on V's site", "site": ["V", "4e", 0, 0.4858, 0.25]}, "method": {"name": "HSE06 supercell at one k-point, with the atoms held where r²SCAN left them after a search in PBEsol, and corrected for its size", "program": "VASP 6.6.1, with our DFT code for the band gap and the permittivities, and pydefect 0.10.1 for the correction", "known_error": "Twelve levels of V to Ni in five semiconductors, none an oxide or halide, lay 0.2 eV too near the valence band on average and up to 0.75."}, "notes": ["VASP then ran HSE06 on five of the defect's structures and on the perfect cell, with the atoms held. Those are the states that were stable in r²SCAN or might become so, with any other spin that lay lowest in PBEsol but that neither of the two could hold, and the hybrid hasn't tested any other charge. The valence-band top is the perfect cell's highest level, moved by r²SCAN's step from its k-point to the true top, and the gap of 3.9 eV is HSE06's by our DFT code.", "Only the nearest neighbours are listed, so longer bonds may be left out.", "In such a compound of V, HSE06's gap may be too wide as well as too narrow, and the levels' depths err with it.", "The remaining notes are on the crystal's structure and ground state.", "In our tests on thirteen oxides of pentavalent V, the gap in r²SCAN was from 13% narrower than the measured one to 30% wider, and more often wider."], "caution": "Some of these results are doubtful; see the notes after them.", "structure": {"cell": {"a": 13.834, "b": 6.854, "c": 9.838, "beta": 125.85}, "sites": [["Al", "4c", 0.25, 0.25, 0], ["V", "4e", 0, 0.4858, 0.25], ["V", "8f", 0.1248, 0.1031, 0.1823], ["O", "4a", 0, 0, 0], ["O", "8f", 0.0734, 0.3337, 0.1939], ["O", "8f", 0.1033, 0.3762, 0.9076], ["O", "8f", 0.1693, 0.0355, 0.8476], ["O", "8f", 0.2333, 0.1294, 0.1586]], "relaxed_in": "r²SCAN", "starting_structure": "a calculated one from the Alexandria database"}, "values": {"host_band_gap_eV": 3.9, "stable_charges": [1, 0, -1], "further_charges_may_be_stable": true, "transition_levels": [{"charges": "+1/0", "above_valence_band_eV": 0.77, "below_conduction_band_eV": 3.13}, {"charges": "0/-1", "above_valence_band_eV": 2.38, "below_conduction_band_eV": 1.52}]}, "ground_state": {"method": "r²SCAN", "program": "our DFT code", "energy_above_hull_meV_per_atom": 7, "magnetic_order": "none"}, "notes_on_the_results": {"notes": ["Charges from +2 to −2 were calculated, in a supercell of 78 atoms whose images lie 9.8 Å apart. There, at one mean-value k-point, away from Γ, VASP relaxed 27 defect structures with PBEsol, and then, with r²SCAN, the best at each charge that the defect held. A relaxation stops, often at its first step in the second functional, once it is predicted to gain under 4 meV more in the first or 8 meV in the second, and that gain is counted. One that runs out of steps may have up to 50 meV left. The size correction (after Kumagai and Oba) uses a static permittivity of 8.2 to 9.3 by axis. Of two sites it is on the one that is lowest at a charge of +2, by 0.07 eV in PBEsol. Its other charges were started only there, and on another site its levels may differ.", "As the Fermi level rises through the gap, the defect's charge goes from +1 to 0, then −1. (+1/0) lies 0.77 eV above the valence-band top and 3.13 eV below the conduction-band bottom. (0/−1) lies 2.38 eV above the valence-band top and 1.52 eV below the conduction-band bottom.", "Counting from the valence-band top, the study from r²SCAN's energies, in the same gap, has (+2/+1) at 0.54 eV; (+1/0) at 1.28 eV; (0/−1) at 2.86 eV.", "At a charge of +1, with one unpaired electron and 77% of the atoms' spin on one Mn, it has 4 O at 1.61 to 1.69 Å, where V had 4 O at 1.66 to 1.75 Å. At a charge of 0, with two unpaired electrons and 89% of the atoms' spin on one Mn, it has 4 O at 1.64 to 1.73 Å, where V had 4 O at 1.66 to 1.75 Å. At a charge of −1, with three unpaired electrons and 91% of the atoms' spin on one Mn, it has 4 O at 1.68 to 1.83 Å, where V had 4 O at 1.66 to 1.75 Å.", "At a charge of −1, HSE06 leaves a force of 1.3 eV/Å, net of any in the perfect cell, on an atom, so that state might gain up to some tenths of an eV by relaxing.", "Where Mn has a partly filled d or f shell, its levels are less sure, since its structures and spins come from semilocal functionals, and a hybrid too can misplace such a shell. At a charge of −2 a state with four unpaired electrons lay lowest in PBEsol, but had some of its charge in a band. So the one that was kept, with no unpaired electrons, may be an excited state, and that charge more stable than it seems.", "These further numbers aren't settled. A state at a charge of −2 isn't counted, since a carrier is held only weakly or loosely, and a distortion that wasn't calculated might trap it. If it is counted, then by HSE06's own states, at +2, +1, 0, −1 and −2, the uncounted state at a charge of −2 misses being stable by 0.04 eV. The energy of so spread an electron depends on the cell. At its one k-point, the perfect crystal's lowest empty level lies 0.00 eV above the conduction-band bottom, and the electron gains up to 0.12 eV by exchange with itself."]}, "run_times": {"this_property": ["Our DFT code, r²SCAN single point (26 atoms, 30 k-points): 6 s on 4 vCPUs (AMD EPYC 9R45).", "Our DFT code, HSE06 single point with band energies (26 atoms, 30 k-points, bands at 2 k-points): 2.6 min on 16 vCPUs (AMD EPYC).", "Our DFT code, r²SCAN single point with band energies (26 atoms, 60 k-points, bands at 4 k-points): 9 s on 16 vCPUs (AMD EPYC).", "Our DFT code, r²SCAN DFPT Γ-point phonons, permittivity and Born charges with their ground state (26 atoms, 45 k-points, further k-points of its own for the field's response): 61 s on 16 vCPUs (AMD EPYC).", "pydefect, finite-size charge corrections, 29 runs: 2 to 4 s each on 4 vCPUs, summing to 73 s.", "Its runs, timed or not, include those on the perfect crystal, and the semilocal search for the defect's structures."]}}